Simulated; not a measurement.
{"formula": "PdTiO4", "space_group": "I4_1md", "property": "point defect", "of": {"defect": "Ti vacancy"}, "method": {"name": "HSE06 supercell at one k-point, with the atoms held where r²SCAN left them after a search in PBEsol, and corrected for its size", "program": "VASP 6.6.1, with our DFT code for the band gap and the permittivities, and pydefect 0.10.1 for the correction"}, "notes": ["Charges from +2 to −4 were calculated, in a supercell of 96 atoms whose images lie 11.0 Å apart. There, at one mean-value k-point, away from Γ, VASP relaxed 59 defect structures with PBEsol, and then, with r²SCAN, the best at each charge that the defect held. A relaxation stops, often at its first step in the second functional, once it is predicted to gain under 4 meV more in the first or 8 meV in the second, and that gain is counted. One that runs out of steps may have up to 50 meV left. The size correction (after Kumagai and Oba) uses a static permittivity of 30 to 51 by axis.", "VASP then ran HSE06 on six of the defect's structures and on the perfect cell, with the atoms held. Those are the states that were stable in r²SCAN or might become so, and the hybrid hasn't tested any other charge. The valence-band top is the perfect cell's highest level, moved by r²SCAN's step from its k-point to the true top, and the gap of 2.2 eV is HSE06's by our DFT code.", "Each charge's spin was chosen at a k-point that splits degenerate levels, and in PBEsol unless another came close there, so a higher one may be the true one. Only the nearest neighbours are listed, so longer bonds may be left out."], "caution": "Some of these results are doubtful; see the notes after them.", "structure": {"cell": {"a": 6.477, "c": 6.044}, "sites": [["Pd", "4a", 0, 0, 0], ["Ti", "4a", 0, 0, 0.4919], ["O", "8b", 0, 0.305, 0.5038], ["O", "8b", 0, 0.306, 0.99]], "relaxed_in": "r²SCAN", "starting_structure": "a calculated one from the Alexandria database"}, "values": {"host_band_gap_eV": 2.16, "stable_charges": null, "transition_levels": [{"charges": "+1/0", "above_valence_band_eV": 1.05, "below_conduction_band_eV": 1.11}, {"charges": "0/-1", "above_valence_band_eV": 1.27, "below_conduction_band_eV": 0.89}, {"charges": "-1/-3", "above_valence_band_eV": null, "below_conduction_band_eV": null}, {"charges": "-3/-4", "above_valence_band_eV": 1.37, "below_conduction_band_eV": 0.79}]}, "ground_state": {"method": "r²SCAN", "program": "our DFT code", "energy_above_hull_meV_per_atom": 27, "magnetic_order": "none"}, "notes_on_the_results": {"notes": ["The study in r²SCAN has these doubts. The closed shell at a charge of −2 came out unstable beside a stable open one, from whose structure it wasn't started. So a lower form or spin of it may have been missed, and its energy and levels aren't settled. That charge may be the lowest in mid-gap, so the energy there isn't settled. The hybrid ran only on its structures, so a level beside a charge of −2 isn't settled here either.", "As the Fermi level rises through the gap, the defect's charge seems to go from +1 to 0, then −1, then −3, then −4. (+1/0) lies 1.05 eV above the valence-band top and 1.11 eV below the conduction-band bottom. (0/−1) lies 1.27 eV above the valence-band top and 0.89 eV below the conduction-band bottom. (−1/−3) isn't settled, and came out 1.30 eV above the valence-band top and 0.86 eV below the conduction-band bottom. It takes more than one electron at once, but there the charge −2 lies 0.06 eV higher, so near that a negative U isn't shown. (−3/−4) lies 1.37 eV above the valence-band top and 0.79 eV below the conduction-band bottom.", "Counting from the valence-band top, the study from r²SCAN's energies, in the same gap, has (+1/0) at 1.08 eV; (0/−1) at 1.13 eV; (−1/−3) at 1.27 eV; (−3/−4) at 1.55 eV. Not all of that study's levels are settled.", "At a charge of −4, its 6 nearest O (at first 1.91 to 1.98 Å away) move about 0.05 Å outwards. At a charge of −3, with one unpaired electron and 78% of the atoms' spin on one O, its 6 nearest O (at first 1.91 to 1.98 Å away) move about 0.1 Å outwards. At a charge of −1, with one unpaired electron and 79% of the atoms' spin on one O, one O atom nearby moves 1.0 Å, and then has 1 O at 1.37 Å, while one other O atom moves 0.5 Å. At a charge of 0, with two unpaired electrons and 81% of the atoms' spin on three O, its 6 nearest O (at first 1.91 to 1.98 Å away) move by up to 0.1 Å outwards and 0.6 Å inwards, and two O have formed a bond of 1.28 Å. At a charge of +1, with three unpaired electrons and 82% of the atoms' spin on four O, its 6 nearest O (at first 1.91 to 1.98 Å away) move by up to 0.1 Å outwards and 0.6 Å inwards, and two O have formed a bond of 1.28 Å.", "At a charge of −3, HSE06 leaves a force of 1.4 eV/Å, net of any in the perfect cell, on an atom, so that state might gain up to some tenths of an eV by relaxing.", "At a charge of −2 or above, the vacancy's holes can bond the anions around it in many ways. So further starting structures brought those anions together, or moved one towards the empty site. The most promising new structures, if any, were also relaxed in r²SCAN, and count where it finds them clearly lower. A still lower one isn't ruled out. Not every starting structure settled in the search for a distortion that traps a hole at a charge of −4, so a lower state at a charge of −3 may have been missed.", "The charge 0 is stable by only 0.11 eV, which is within this method's error, so it may not be stable at all.", "The remaining notes are on the crystal's structure and ground state.", "In our tests on compounds of Rh, Ir, Pd, Pt or Au with oxygen or a halogen, so narrow a gap in r²SCAN was typically 45 to 65% narrower than HSE06's, which may itself be too wide."], "on_the_method": {"known_error": "This sort of defect wasn't checked systematically, but donors' levels deeper than 0.1 eV were 0.3 eV from measured ones on average, and anion vacancies' 0.5 eV."}}, "run_times": {"this_property": ["Our DFT code, r²SCAN single point (12 atoms, 72 k-points): 9 s on 4 vCPUs (Intel Xeon).", "Our DFT code, HSE06 single point with band energies (12 atoms, 5×5×5 k-mesh, bands at 5 k-points): 54 s on 16 vCPUs (Intel Xeon).", "Our DFT code, r²SCAN single point with band energies (12 atoms, 192 k-points, bands at 4 k-points): 11 s on 4 vCPUs (Intel Xeon).", "Our DFT code, r²SCAN DFPT Γ-point phonons, permittivity and Born charges with their ground state (12 atoms, 192 k-points, further k-points of its own for the field's response): 56 s on 16 vCPUs (Intel Xeon).", "pydefect, finite-size charge corrections, 58 runs: 2 to 4 s each on 4 vCPUs, summing to 2.6 min.", "Its runs, timed or not, include those on the perfect crystal, and the semilocal search for the defect's structures."]}}